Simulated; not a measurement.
{"step": "Si• + HF → Si–F + H", "site": "a dangling bond on Si, backed by three O", "place": "3.6 Å into the amorphous SiO₂ from interface 2, strained Si₀.₇₅Ge₀.₂₅(001) under SiO₂", "stack": "SiO₂ on strained Si₀.₇₅Ge₀.₂₅(001)", "series": ["a molecule that passivates one dangling bond and frees an H atom (at H113, a dangling bond on Si, backed by three O) in a stack of SiO₂ on strained Si₀.₇₅Ge₀.₂₅(001), by the molecule", "the step X• + HF → X–F + H (X is the site's own atom), at the dangling bonds in a stack of SiO₂ on strained Si₀.₇₅Ge₀.₂₅(001)", "X• + HF → X–F + H (X is the site's own atom), at the dangling bond that H113 leaves in a stack of SiO₂ on Si(001) (model 3), and in stacks of the same bonding, by the channel's share of Ge"], "model": "The clean cell has 208 atoms and is 10.9 × 10.9 Å in the plane. It repeats 18 Å of Si₀.₇₅Ge₀.₂₅ and 12 Å of amorphous SiO₂, with no vacuum. In the plane the Si₀.₇₅Ge₀.₂₅ has r²SCAN's lattice constant of Si (a = 5.444 Å). The alloy is ordered, but its atoms that bond to the film's anions are all Si, and so are those that bear H. Its band edges are those of a 16-atom cell of another order, which in r²SCAN lay within 0.06 eV (about 10% of the gap) of the mean of six random 64-atom ones. The film is one small, fully bonded network of about 2.2 g/cm³, which stands in for the glass. The channel's atoms with one, two and three bonds to O number 2, 5 and 2 at interface 1, and 2, 5 and 0 at interface 2. The cell has the bonds of a model of SiO₂ on Si(001). That is one of 48 networks that were annealed by switching bonds under a model of springs, with six H atoms on chosen sorts of site. The learned potential PET-MAD relaxed the lowest, and r²SCAN chose among eight for a low energy, a clean gap, a small field in the channel and a usual density. The cell was aged until 47 anneals and pushes with PET-MAD proposed nothing that r²SCAN put 0.01 eV lower. r²SCAN then relaxed its atoms and its period. A real interface has many local structures, and this is only one. The disorder of so small a cell leaves a built-in field of about 0.5 V/nm in the film, in HSE06, which shifts its levels with depth. The alloy's order has two planes of pure Si and two of half Ge in turn, which a trend with depth will follow. The three planes beside interface 2 have no Ge.", "method": "Plane-wave PAW DFT in our DFT code, with waves that fade out about a cutoff of 510 eV and end at 561, the one k-point (¼, ¼, ¼) and 0.01 eV of Gaussian smearing. A model of springs sketched routes for this step, with its possible partners and the sides from which they meet. A learned potential followed those, and proposed 2 routes. The meta-GGA r²SCAN took a single point at each one's top, and relaxed the ends of each, with all atoms free in a fixed lattice. It ran a climbing-image nudged elastic band of five inner images on 2 of them, and the one with about the lowest top is given, with a preference for the named bonds and for low ends. The screened hybrid HSE06 then relaxed that route's ends and band again. The values in the double range-separated hybrid HISS and the long-range corrected hybrid LC-ωPBE are single points on HSE06's structures. The values in r²SCAN+rVV10 and the GGA RPBE are single points on r²SCAN's structures. The periodic images of each stage's fitted dipole are removed by this study's own model of layered dielectrics. Every functional's start, top and end were solved with a search for lower electronic states. This is one step at one site of one model, and another mechanism can be lower. The energies have no vibrations, tunnelling or temperature.", "known_errors": "Against 10 measured activation energies of H₂'s reaction with dangling bonds and of the H's loss, with zero-point terms, HSE06 was 0.35 eV off on average (16% of their size). That missed our marks, but beat predicting no change between like cases. The others' mean misses were: HISS 0.36 eV (17%), r²SCAN 0.39 eV (18%). At the Si and Ge of a channel, its barriers counted from H₂ in the gas were on average 0.33 eV too low (21%), and its energies to free an H atom 0.48 eV too high (18%). Some of the measured barriers count from H₂ dissolved in the oxide, which could move that first error by 0.1 eV (6%) either way. Those are all in Si, SiGe, SiC or SiO₂, and no other material's, passivant's or step's energy was checked. In 162 cases drawn at random, a wider search from another seed found a top over 0.1 eV lower in r²SCAN for 11, by up to 1.05 eV (65% of its barrier). In 124 cases, VASP's r²SCAN barrier on the same structures differed by 0.01 eV on average (0.9%). A site alone was relaxed once from the clean stack's structure, with no search for lower forms. ", "notes": ["In HSE06 and r²SCAN the H that is given off ends bonded to Si1, and not as a free atom.", "In HSE06, HISS, LC-ωPBE, r²SCAN, r²SCAN+rVV10 and RPBE the end has spin or a change of bonds elsewhere in the stack. Its energy then depends on this thin cell, so no barrier or reaction energy uses it."], "conventions": "The reaction energy is the end's less the start's. Each is this route's own local minimum, with the reactants or the products side by side, and their lowest form can lie well under it. Atoms keep their numbers in the clean stack, but for added ones and the site's own H, which follow those, and z runs across the layers. Each near atom is given in one periodic image, so a bond may cross the cell's edge. An IAO charge is an atom's charge in our DFT code's intrinsic atomic orbitals.", "bonds_in_HSE06": {"broken": ["Si1–Si9", "F209–H210"], "formed": ["Si1–H210", "Si112–F209"]}, "barrier_eV": {"HSE06": 1.09, "HISS": 1.21, "LC-ωPBE": 1.08, "r²SCAN": 1.0, "r²SCAN+rVV10": 1.01, "RPBE": 0.92}, "eV over the neutral dangling bond alone and HF in the gas": {"start": {"HSE06": -0.32, "HISS": -0.36, "LC-ωPBE": -0.29, "r²SCAN": -0.45, "r²SCAN+rVV10": -0.58, "RPBE": -0.05}, "top": {"HSE06": 0.77, "HISS": 0.84, "LC-ωPBE": 0.79, "r²SCAN": 0.55, "r²SCAN+rVV10": 0.43, "RPBE": 0.86}}, "eV over the neutral passivated site alone and a free H atom": {"start": {"HSE06": 0.67, "HISS": 0.78, "LC-ωPBE": 0.78, "r²SCAN": 0.59, "r²SCAN+rVV10": 0.52, "RPBE": 0.63}, "top": {"HSE06": 1.77, "HISS": 1.98, "LC-ωPBE": 1.86, "r²SCAN": 1.6, "r²SCAN+rVV10": 1.53, "RPBE": 1.54}}, "reaction_energy_between_the_separated_parts_eV": {"HSE06": -1.0, "HISS": -1.14, "LC-ωPBE": -1.07, "r²SCAN": -1.05, "r²SCAN+rVV10": -1.1, "RPBE": -0.68}, "agreement_of_the_functionals": {"spread_of_the_barrier": "0.29 eV, or 27% of HSE06's barrier"}, "paths": {"HSE06": {"distance_along_it_angstrom": [0.0, 2.38, 4.42, 6.48, 8.34, 10.48, 12.18], "uncorrected_energy_eV": [0.0, 0.1, 0.19, 1.09, -0.33, -0.43, -1.65], "lengths_angstrom": {"Si1–Si9": [2.33, 2.33, 2.33, 2.33, 2.34, 2.34, 3.22], "Si1–H210": [6.95, 7.15, 5.89, 5.26, 5.33, 3.34, 1.48], "Si112–F209": [3.17, 3.18, 3.39, 2.04, 1.58, 1.58, 1.58], "F209–H210": [0.95, 0.93, 0.93, 1.22, 2.2, 2.49, 3.33]}}, "r²SCAN": {"distance_along_it_angstrom": [0.0, 1.99, 3.77, 5.35, 6.61, 8.07, 9.21], "uncorrected_energy_eV": [0.0, 0.45, 1.0, -0.33, -0.45, -0.6, -1.79], "lengths_angstrom": {"Si1–Si9": [2.33, 2.34, 2.33, 2.34, 2.34, 2.34, 3.22], "Si1–H210": [6.97, 6.17, 5.27, 5.03, 3.88, 2.61, 1.48], "Si112–F209": [3.28, 2.76, 2.06, 1.58, 1.58, 1.58, 1.58], "F209–H210": [0.95, 0.93, 1.22, 2.14, 2.31, 2.98, 3.28]}}}, "hydrogen's_vibrations_in_r²SCAN": {"moving_atoms_with_all_others_held": ["H210"], "harmonic_modes_per_cm": {"start": [703, 826, 3348], "top": ["456i", 482, 1460], "end": [796, 875, 2201]}, "zero_point_energy_to_add_eV": {"barrier": {"H": -0.182, "D": -0.129}, "reverse_barrier": {"H": -0.12, "D": -0.085}, "reaction_energy": {"H": -0.062, "D": -0.044}}}, "rates": {"about": "Estimates as (kT/h) exp(−barrier/kT), with any zero-point term above, and with no entropy or tunnelling. They are for atoms that already lie as at that end, so the supply of a reactant isn't in them. A barrier under 0.15 eV has none, nor has a path with no top between its ends, or an end that is held or that lies over a dip. The isotope ratio is from the harmonic partition functions of the modes above. An error of 0.1 eV is a factor of 18 at 125 °C, and of 6 at 400 °C.", "forward at 125 °C": {"log10_per_second": {"HSE06": 1.4, "HISS": -0.1, "LC-ωPBE": 1.6, "r²SCAN": 2.6, "r²SCAN+rVV10": 2.4, "RPBE": 3.6}, "spread_in_decades": 3.7, "rate_over_that_with_D_for_every_moving_H": 4.7}, "forward at 400 °C": {"log10_per_second": {"HSE06": 6.3, "HISS": 5.5, "LC-ωPBE": 6.4, "r²SCAN": 7.0, "r²SCAN+rVV10": 6.9, "RPBE": 7.6}, "spread_in_decades": 2.1, "rate_over_that_with_D_for_every_moving_H": 2.6}}, "electrons_in_HSE06": {"gap of Si₀.₇₅Ge₀.₂₅, eV": 0.91, "start": {"iao_charges": {"F209": -0.54, "H210": 0.46, "Si112": 1.41}, "hirshfeld_spins": {"Si112": 0.69}, "localised orbitals over the valence edge of Si₀.₇₅Ge₀.₂₅": [{"eV": -0.92, "spin": "up", "filling": 1.0, "largest_shares": {"Si112": 0.3, "O151": 0.05}}]}, "top": {"iao_charges": {"F209": -0.46, "H210": 0.17, "Si112": 1.65}, "hirshfeld_spins": {"F209": 0.33, "Si112": 0.27, "H210": 0.23, "O151": 0.08}, "localised orbitals over the valence edge of Si₀.₇₅Ge₀.₂₅": [{"eV": -1.66, "spin": "up", "filling": 1.0, "largest_shares": {"H210": 0.36, "F209": 0.25, "Si112": 0.12, "O151": 0.1}}, {"eV": 1.73, "spin": "down", "filling": 0.0, "largest_shares": {"H210": 0.27, "F209": 0.2, "Si112": 0.11, "O151": 0.06}}]}, "end": {"iao_charges": {"F209": -0.55, "H210": -0.15, "Si112": 1.92}, "hirshfeld_spins": {"Si9": 0.46}}}, "ends_in_HSE06": {"start": [{"atom": "F209", "bonds_angstrom": {"H210": 0.945}}, {"atom": "H210", "bonds_angstrom": {"F209": 0.945}}, {"atom": "Si112", "bonds_angstrom": {"O195": 1.622, "O199": 1.629, "O151": 1.653}, "bond_angles_degrees": [104.5, 109.3, 111.4]}], "end": [{"atom": "F209", "bonds_angstrom": {"Si112": 1.575}}, {"atom": "H210", "bonds_angstrom": {"Si1": 1.478}}, {"atom": "Si112", "bonds_angstrom": {"F209": 1.575, "O195": 1.599, "O199": 1.607, "O151": 1.622}, "bond_angles_degrees": [107.2, 107.7, 108.2, 108.7, 111.1, 113.9]}]}, "near_atoms_in_HSE06_angstrom": {"start": {"H210": [-1.77, 1.56, -2.06], "F209": [-1.96, 0.73, -1.65], "Si112": [-0.87, -1.29, 0.54], "O151": [0.23, -2.35, 1.18], "O199": [-1.95, -0.79, 1.66], "O195": [-1.64, -2.15, -0.6], "O143": [2.43, -1.9, -0.13], "O178": [0.11, 2.8, 1.48], "O202": [2.35, 1.6, 1.89], "Si130": [1.53, -3.07, 0.56], "O162": [-2.27, 2.9, 0.31], "Si129": [-2.87, 0.04, 2.69], "Si133": [1.56, 2.99, 2.16], "Si121": [-2.34, -2.7, -1.92], "O161": [2.1, -0.53, 3.46], "H115": [-0.98, 3.51, -2.02], "Si120": [3.14, 0.39, 2.63], "O145": [-2.2, -1.67, -3.15], "O114": [-1.39, 3.0, -2.72], "O148": [-0.27, 4.38, -0.55], "O154": [-2.03, 0.51, 3.97], "Si136": [-3.75, 2.4, 0.78], "H111": [-0.63, 2.56, 3.9], "O150": [-4.59, 1.62, -0.34], "Si4": [1.47, -1.25, 4.79], "O187": [1.4, 3.29, 3.74], "Si1": [-1.19, 1.6, 4.86], "O192": [-2.32, 0.0, -5.15], "Si124": [-1.22, 3.48, -4.27], "O149": [-5.17, 1.1, -2.82], "Si10": [0.35, 0.36, 6.13], "O177": [-2.37, 2.7, -5.06], "Si9": [-2.42, 2.93, 6.32]}, "top, those over 0.1 Å from the start": {"H210": [0.0, 0.0, 0.0], "F209": [-1.01, 0.38, -0.57], "H115": [-1.07, 3.37, -2.07], "O145": [-2.24, -1.58, -3.11], "O114": [-1.54, 3.0, -2.82], "O177": [-2.35, 2.77, -5.22]}, "end, those over 0.1 Å from the start": {"H210": [0.16, 0.95, 3.14], "F209": [-0.18, -0.07, -0.01], "O161": [2.19, -0.6, 3.51], "H115": [-1.06, 3.38, -2.08], "O145": [-2.26, -1.56, -3.12], "O114": [-1.51, 2.99, -2.83], "H111": [-1.01, 2.75, 4.25], "Si1": [-0.72, 1.31, 4.28], "O177": [-2.37, 2.78, -5.22], "Si9": [-2.43, 2.98, 6.42]}}, "other_routes_in_r²SCAN": ["Its top lies 0.04 eV over the given one's."], "run_times": ["r²SCAN relaxation in our DFT code (208 atoms): 37 s on 16 vCPUs (AMD EPYC).", "r²SCAN single point with a search for lower states in our DFT code, 6 runs (207 to 209 atoms): 97 to 461 s each on 16 vCPUs (AMD EPYC, Intel Xeon, Intel Xeon 6975P-C).", "sketches of the reaction's routes from a model of springs: 2 s on 2 vCPUs (AMD EPYC).", "searches for saddles and their ends with a learned potential, and not DFT (209 atoms): 110 s on one shared H100.", "r²SCAN single point in our DFT code, 2 runs (209 atoms): 218 to 236 s each on 16 vCPUs (Intel Xeon).", "r²SCAN relaxation of a reaction's end in our DFT code, 6 runs (207 to 209 atoms): 80 to 241 s each on 16 vCPUs (AMD EPYC, AMD EPYC 9R45).", "r²SCAN elastic band in our DFT code, 2 runs (209 atoms): 2,706 to 4,351 s each on 16 vCPUs (AMD EPYC 9755, AMD EPYC 9R45).", "HSE06 relaxation in our DFT code (208 atoms): 221 s on 16 vCPUs (AMD EPYC).", "HSE06 single point with a search for lower states in our DFT code, 5 runs (208 to 209 atoms): 30 to 41 s each on one H100.", "HSE06 relaxation of a reaction's end in our DFT code, 2 runs (209 atoms): 478 to 1,309 s each on 16 vCPUs (AMD EPYC 9R45, Intel Xeon).", "HSE06 elastic band in our DFT code (209 atoms): 10,951 s on 32 vCPUs (Intel Xeon).", "HSE06 relaxation of a reaction's end in our DFT code (207 atoms): 14 s on one H200.", "HSE06 single point with a search for lower states in our DFT code (207 atoms): 27 s on one H200.", "HSE06 relaxation of a reaction's end in our DFT code (208 atoms): 13 s on one H100.", "HISS single point with a search for lower states in our DFT code, 4 runs (208 to 209 atoms): 44 to 53 s each on one H100.", "HISS single point with a search for lower states in our DFT code, 2 runs (207 to 208 atoms): 58 to 65 s each on one H200.", "RPBE single point with a search for lower states in our DFT code, 6 runs (207 to 209 atoms): 51 to 354 s each on 16 vCPUs (AMD EPYC, AMD EPYC 9755, AMD EPYC 9R45, Intel Xeon).", "r²SCAN+rVV10 single point with a search for lower states in our DFT code, 6 runs (207 to 209 atoms): 75 to 293 s each on 16 vCPUs (AMD EPYC, AMD EPYC 9R45, Intel Xeon).", "LC-ωPBE single point with a search for lower states in our DFT code, 4 runs (208 to 209 atoms): 61 to 81 s each on one H100.", "LC-ωPBE single point with a search for lower states in our DFT code, 2 runs (207 to 208 atoms): 53 to 63 s each on one H200.", "r²SCAN displacements of hydrogen in our DFT code, 3 runs (209 atoms): 409 to 914 s each on 16 vCPUs (AMD EPYC 9755, Intel Xeon 6975P-C, Intel Xeon Platinum 8259CL)."]}